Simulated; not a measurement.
{"material": "amorphous SiO₂/largely crystalline HfO₂ with an oxide layer of 50% Li and 50% Nb", "family": "dipole layers between amorphous silica and largely crystalline hafnia", "design": {"dopant": "Li", "codopant": "Nb", "share": 50}, "added_cations_1e14_per_cm2": {"Li": 3.63, "Nb": 3.63}, "method": "Learned potentials made this structure. NEP89 quenched the two films, and PET-MAD relaxed them, and then, with every mass set to 25 u, melted the middle of the stack at 5000 K, held it at 3200 K for 4.5 ps, cooled it to 1400 K in 9 ps and then to 100 K, and relaxed it. r²SCAN at 500 eV (PAW, Γ point, dipole correction) then relaxed it for up to 12 steps, towards 0.12 eV/Å. Atoms tagged 0 stayed where the potentials put them, and those tagged 2 moved as one body. The undoped stacks' and crystalline oxides' values were calculated beforehand in the DFT code, with the same PAW files. A threshold shift is the vacuum step of a blank, which is the same stack with a layer of HfO₂, less this stack's.", "check_against_measurements": "This method missed its check: for six elements, differences between mean shifts were 0.32 V off, where 0.25 was allowed and predicting no change gives 0.44. That supports a large change's direction, and not its size. The other quantities are unchecked. No measured shift was compared for Li. No measured shift was compared for Nb.", "limits": "There is no silicon channel, gate metal or fixed charge, and the layer was put at the interface by hand. The potentials have no explicit long-range electrostatics. PET-MAD's energies favour large dipoles more than r²SCAN's do, so it probably exaggerates differences between layers. The slab's free faces can set its gap. The melt's height is fixed by an assumed volume for each oxide, which the added thickness mostly repeats.", "note": "This is one small glass. Its step scatters from glass to glass by 0.6 to 1.2 V, depending on the layer, so only the mean of many is a prediction. A state's shares are as the DFT code divides it among the atoms, and another division would give other shares.", "zero_of_the_shifts": "The blank only adds HfO₂ to HfO₂, which should shift nothing, yet its vacuum step lies 0.26 ± 0.05 V from that of the stack with no layer, for an unknown cause. So the zero of these shifts is unsure by about that much, and those from the blank were mostly more negative than the measured ones.", "threshold_shift_of_all_cells_V": {"mean": -0.575, "standard_error": 0.079, "cells": 125, "mean_from_the_stack_with_no_layer": -0.315}, "r2SCAN": {"vacuum_step_hafnia_less_silica_eV": -1.532, "slab_gap_eV": 3.881, "highest_filled_state_shares": {"O": 0.93, "Si": 0.0, "Hf": 0.05, "Nb": 0.0, "Li": 0.01}, "lowest_empty_state_shares": {"O": 0.33, "Si": 0.0, "Hf": 0.08, "Nb": 0.59, "Li": 0.0}, "threshold_shift_V": -0.06, "largest_force_left_eV_per_angstrom": 0.237, "dopants": {"Li": {"effective_coordination_number": 3.34, "oxygen_bond_angstrom": 1.974, "share_of_its_oxygens_on_Si": 0.17, "share_of_its_oxygens_on_Hf": 0.67}, "Nb": {"effective_coordination_number": 4.47, "oxygen_bond_angstrom": 1.901, "share_of_its_oxygens_on_Si": 0.26, "share_of_its_oxygens_on_Hf": 0.68}}, "Si_O_Si_bridges": 44, "oxygens_on_one_Si": 8, "O_O_bonds": 0}, "structure_from_the_learned_potentials": {"cell_angstrom": [10.5, 10.5, 28.0], "elements": "O O O Si O O Si O O Si Si Si O O Si Si O Si O Si O Si Si Si O O Si O Si O O O Si Si O O Si O O Si O O Si O O O O O O O O O O Si O Si Si O O Si O O O O O O O O Si O O O O O O O Hf Hf Hf Hf Hf Hf O Hf O Hf O O O O Hf O Hf O O O Hf O O Hf O O O O O O Hf Hf O O O O Hf Hf O O O O O O O O O O Hf O O O O O Hf Hf Hf Hf O Hf O Hf O O O O O Hf O Nb O O Li Li Li O O Li Nb O O O Nb O O O Nb O", "tags": "10010000100000111011110111110010001010000100001011110011000110000111010121122221211111121222112222112211111121212121211121222121221122221212122111111111111111111111", "positions_angstrom": [[0.984, 9.812, 12.784], [1.394, 6.51, 7.26], [8.62, 4.161, 5.003], [1.041, 6.901, 10.771], [8.257, 10.079, 8.542], [5.277, 7.773, 5.475], [3.845, 8.242, 6.042], [9.301, 0.424, 6.441], [5.013, 8.341, 10.023], [4.896, 7.31, 8.753], [1.675, 0.043, 8.628], [8.517, 4.153, 8.131], [9.757, 8.275, 7.174], [2.667, 0.768, 7.591], [8.648, 9.87, 10.121], [7.004, 1.871, 10.962], [6.011, 1.218, 12.049], [6.628, 7.547, 6.328], [4.451, 5.898, 9.405], [0.598, 3.238, 12.209], [3.936, 2.174, 9.693], [7.802, 7.521, 12.026], [4.367, 3.67, 6.046], [4.854, 8.13, 11.648], [10.453, 1.881, 12.861], [0.392, 6.81, 12.238], [8.458, 4.533, 11.165], [1.909, 8.278, 10.879], [2.022, 5.938, 5.878], [6.277, 7.185, 7.895], [10.218, 9.768, 10.481], [3.202, 4.806, 5.911], [3.911, 0.792, 6.581], [8.727, 9.536, 7.092], [6.459, 2.353, 9.502], [3.847, 7.892, 7.646], [1.183, 9.692, 11.167], [3.892, 2.138, 5.623], [4.679, 3.568, 7.635], [0.535, 7.675, 7.981], [0.061, 2.708, 6.172], [9.972, 4.176, 11.56], [7.195, 4.681, 5.673], [7.486, 8.92, 6.261], [1.434, 8.998, 8.224], [0.747, 5.16, 5.161], [8.258, 4.477, 17.19], [3.81, 9.864, 5.8], [0.095, 7.067, 9.444], [7.588, 3.235, 11.669], [4.352, 9.424, 12.475], [1.641, 2.911, 11.014], [7.202, 4.192, 7.211], [10.064, 4.243, 5.822], [8.009, 5.929, 11.794], [3.63, 5.62, 10.789], [5.148, 2.332, 8.563], [7.341, 6.294, 5.612], [0.371, 0.977, 8.427], [3.25, 2.717, 11.047], [8.616, 7.963, 13.341], [2.702, 7.331, 5.288], [9.688, 4.899, 7.274], [8.979, 2.593, 8.247], [5.714, 4.137, 5.195], [2.048, 5.675, 10.466], [3.974, 4.149, 11.349], [8.293, 4.76, 9.578], [9.943, 1.676, 7.296], [3.963, 6.774, 11.868], [5.21, 1.019, 7.577], [2.073, 0.182, 10.215], [9.988, 0.896, 22.997], [0.091, 6.07, 15.254], [9.602, 1.9, 18.539], [1.239, 3.289, 20.981], [2.992, 4.707, 21.462], [1.239, 2.044, 22.569], [8.245, 7.289, 22.572], [6.657, 5.94, 17.509], [6.491, 4.708, 21.462], [4.669, 8.444, 18.798], [1.288, 4.005, 13.47], [8.068, 8.591, 18.889], [10.242, 9.055, 14.967], [2.902, 0.685, 16.811], [0.572, 6.878, 17.846], [8.25, 8.538, 20.99], [6.36, 7.317, 18.953], [1.241, 5.817, 21.182], [9.992, 9.953, 21.475], [1.242, 8.538, 20.989], [1.109, 3.295, 18.846], [4.308, 1.785, 17.644], [9.995, 8.585, 22.952], [2.99, 8.587, 22.945], [8.24, 2.042, 22.567], [2.989, 3.339, 22.937], [3.477, 10.473, 14.875], [8.205, 3.296, 18.869], [9.99, 3.338, 22.942], [4.74, 0.568, 21.178], [10.022, 9.513, 19.261], [8.496, 9.622, 17.098], [6.562, 4.649, 19.342], [3.036, 9.695, 19.42], [4.333, 8.519, 15.423], [1.523, 8.37, 18.874], [4.742, 5.821, 21.174], [5.475, 1.764, 14.555], [6.488, 3.338, 22.933], [2.943, 4.087, 19.18], [2.988, 9.955, 21.471], [8.049, 8.698, 15.138], [2.995, 6.144, 22.99], [6.432, 9.776, 19.301], [8.242, 0.565, 21.183], [8.636, 6.736, 18.378], [9.997, 4.451, 19.363], [1.428, 9.628, 17.272], [2.99, 0.898, 22.993], [8.153, 0.748, 10.806], [1.238, 0.566, 21.184], [4.738, 3.295, 20.979], [6.49, 9.956, 21.471], [6.624, 2.146, 18.723], [6.492, 6.145, 22.99], [3.125, 7.185, 18.717], [8.246, 3.289, 20.981], [8.243, 5.818, 21.178], [0.769, 7.575, 14.052], [4.933, 3.313, 18.787], [4.739, 2.044, 22.563], [4.743, 7.291, 22.569], [9.991, 6.143, 22.995], [9.992, 4.704, 21.467], [4.31, 9.63, 17.138], [1.242, 7.29, 22.573], [5.2, 4.492, 17.2], [6.493, 8.587, 22.942], [3.406, 1.8, 12.402], [4.741, 8.543, 20.986], [6.488, 0.898, 22.991], [10.234, 0.289, 17.56], [8.42, 0.258, 14.136], [9.777, 5.861, 17.025], [2.624, 2.492, 15.676], [2.972, 5.205, 15.614], [3.633, 5.858, 17.29], [7.168, 1.685, 13.727], [4.638, 3.018, 15.868], [8.06, 8.483, 10.728], [6.242, 7.708, 12.336], [5.898, 0.62, 18.028], [4.559, 0.712, 13.382], [1.514, 1.513, 18.079], [5.072, 7.172, 16.75], [0.159, 1.109, 15.677], [10.233, 0.371, 14.039], [8.005, 6.88, 16.049], [0.586, 4.18, 16.999], [6.135, 9.088, 14.828], [1.691, 4.062, 15.352], [2.617, 7.791, 14.623]]}, "structure_after_r2SCAN": {"cell_angstrom": [10.5, 10.5, 28.0], "elements": "O O O Si O O Si O O Si Si Si O O Si Si O Si O Si O Si Si Si O O Si O Si O O O Si Si O O Si O O Si O O Si O O O O O O O O O O Si O Si Si O O Si O O O O O O O O Si O O O O O O O Hf Hf Hf Hf Hf Hf O Hf O Hf O O O O Hf O Hf O O O Hf O O Hf O O O O O O Hf Hf O O O O Hf Hf O O O O O O O O O O Hf O O O O O Hf Hf Hf Hf O Hf O Hf O O O O O Hf O Nb O O Li Li Li O O Li Nb O O O Nb O O O Nb O", "tags": "10010000100000111011110111110010001010000100001011110011000110000111010121122221211111121222112222112211111121212121211121222121221122221212122111111111111111111111", "positions_angstrom": [[0.842, 9.903, 12.711], [1.394, 6.51, 7.26], [8.62, 4.161, 5.003], [1.03, 6.911, 10.779], [8.257, 10.079, 8.542], [5.277, 7.773, 5.475], [3.845, 8.242, 6.042], [9.301, 0.424, 6.441], [4.988, 8.31, 10.066], [4.896, 7.31, 8.753], [1.675, 0.043, 8.628], [8.517, 4.153, 8.131], [9.757, 8.275, 7.174], [2.667, 0.768, 7.591], [8.651, 9.871, 10.093], [7.074, 1.915, 10.88], [6.034, 1.302, 11.935], [6.628, 7.547, 6.328], [4.418, 5.896, 9.376], [0.615, 3.35, 11.852], [3.981, 2.092, 9.663], [7.818, 7.601, 11.979], [4.367, 3.67, 6.046], [4.831, 8.083, 11.694], [10.444, 1.992, 12.418], [0.261, 6.89, 12.184], [8.45, 4.632, 11.073], [1.916, 8.279, 10.911], [2.022, 5.938, 5.878], [6.277, 7.185, 7.895], [10.217, 9.706, 10.408], [3.202, 4.806, 5.911], [3.911, 0.792, 6.581], [8.727, 9.536, 7.092], [6.502, 2.41, 9.446], [3.847, 7.892, 7.646], [1.167, 9.694, 11.129], [3.892, 2.138, 5.623], [4.679, 3.568, 7.635], [0.535, 7.675, 7.981], [0.061, 2.708, 6.172], [10.01, 4.3, 11.184], [7.195, 4.681, 5.673], [7.486, 8.92, 6.261], [1.434, 8.998, 8.224], [0.747, 5.16, 5.161], [8.105, 4.936, 16.762], [3.81, 9.864, 5.8], [0.113, 7.05, 9.433], [7.654, 3.289, 11.628], [4.182, 9.222, 12.641], [1.725, 2.966, 10.76], [7.202, 4.192, 7.211], [10.064, 4.243, 5.822], [8.042, 5.994, 11.814], [3.648, 5.575, 10.782], [5.148, 2.332, 8.563], [7.341, 6.294, 5.612], [0.371, 0.977, 8.427], [3.3, 2.664, 10.994], [8.667, 8.264, 13.187], [2.702, 7.331, 5.288], [9.688, 4.899, 7.274], [8.979, 2.593, 8.247], [5.714, 4.137, 5.195], [2.054, 5.686, 10.546], [4.027, 4.099, 11.295], [8.149, 4.847, 9.513], [9.943, 1.676, 7.296], [4.067, 6.657, 11.899], [5.21, 1.019, 7.577], [2.07, 0.18, 10.206], [9.868, 1.373, 22.565], [-0.255, 6.462, 15.11], [9.502, 2.37, 18.139], [1.119, 3.766, 20.549], [2.871, 5.184, 21.03], [1.119, 2.521, 22.137], [8.124, 7.766, 22.14], [6.453, 6.392, 16.952], [6.371, 5.185, 21.03], [4.55, 8.896, 18.412], [1.195, 4.125, 13.149], [7.921, 9.061, 18.441], [9.978, 9.53, 14.861], [2.862, 0.962, 16.579], [0.615, 7.177, 17.625], [8.13, 9.015, 20.557], [6.231, 7.776, 18.395], [1.12, 6.294, 20.75], [9.871, 10.43, 21.043], [1.122, 9.016, 20.557], [1.017, 3.638, 18.456], [4.21, 2.094, 17.433], [9.874, 9.062, 22.519], [2.87, 9.064, 22.513], [8.12, 2.519, 22.135], [2.868, 3.816, 22.505], [3.331, 10.816, 14.615], [8.06, 3.754, 18.435], [9.869, 3.815, 22.51], [4.619, 1.046, 20.746], [9.891, 9.961, 18.829], [8.24, 10.191, 16.736], [6.432, 5.098, 18.923], [2.92, 10.204, 18.955], [4.055, 8.794, 14.883], [1.416, 8.808, 18.471], [4.622, 6.298, 20.742], [5.448, 2.236, 14.375], [6.368, 3.815, 22.501], [2.823, 4.494, 18.754], [2.868, 10.432, 21.039], [7.783, 9.283, 14.824], [2.875, 6.621, 22.558], [6.303, 10.231, 18.908], [8.122, 1.042, 20.751], [8.566, 7.251, 17.858], [9.901, 4.946, 18.87], [1.27, 10.016, 16.868], [2.87, 1.376, 22.561], [8.201, 0.77, 10.766], [1.118, 1.044, 20.752], [4.617, 3.772, 20.546], [6.37, 10.433, 21.038], [6.541, 2.586, 18.281], [6.372, 6.622, 22.557], [3.043, 7.636, 18.367], [8.126, 3.766, 20.549], [8.123, 6.295, 20.746], [0.408, 7.937, 13.892], [4.816, 3.734, 18.373], [4.618, 2.521, 22.131], [4.623, 7.768, 22.136], [9.871, 6.62, 22.562], [9.872, 5.181, 21.034], [4.232, 9.9, 16.698], [1.122, 7.767, 22.141], [5.056, 4.852, 16.756], [6.373, 9.064, 22.51], [3.428, 1.721, 12.29], [4.621, 9.02, 20.554], [6.368, 1.375, 22.559], [10.114, 0.741, 17.147], [8.282, 0.746, 13.804], [9.79, 6.133, 16.903], [2.643, 2.74, 15.398], [2.841, 5.438, 15.111], [3.416, 6.267, 16.783], [7.153, 2.338, 13.493], [4.502, 3.538, 15.431], [8.005, 8.484, 10.627], [6.275, 7.801, 12.382], [5.869, 1.055, 17.583], [4.76, 0.885, 13.403], [1.389, 1.849, 17.745], [4.816, 7.428, 16.117], [0.021, 1.664, 15.3], [10.098, 0.708, 13.773], [7.419, 7.55, 15.602], [0.547, 4.448, 16.623], [5.906, 9.915, 14.426], [1.629, 4.202, 14.998], [2.224, 8.112, 14.575]]}, "run_times": ["melt and quench of 2 cells with the learned potential PET-MAD, 64 runs (164 atoms): 2,127 to 5,883 s each on 4 vCPUs (AMD EPYC, Intel Xeon).", "r²SCAN relaxation, 125 runs (164 atoms): 100 to 627 s each on 16 vCPUs (AMD EPYC, Intel Xeon).", "HSE06 single point, 4 runs (164 atoms): 667 to 823 s each on 16 vCPUs (AMD EPYC, Intel Xeon)."]}